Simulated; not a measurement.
{"formula": "La2Cu7Al", "space_group": "P-4m2", "property": "electric field gradients and quadrupole couplings", "method": {"name": "r²SCAN", "program": "dft", "known_error": "In our tests on 74 crystals, 83 quadrupole couplings of various elements lay typically 10% from the measured ones, and within 25% four times in five, though small ones can be far off."}, "notes": ["The gradients are for atoms at rest. Vzz is the tensor's principal value of largest size. A coupling is the size of eQVzz/h, for the isotope's tabulated quadrupole moment Q (Stone, IAEA, INDC(NDS)-0833, 2021). A site's number counts its element's sites in the structure's order."], "caution": "Some of these results are doubtful; see the notes after them.", "values": {"sites": {"La": {"Vzz_1e21_V_per_m2": -1.88, "asymmetry": 0.7, "isotope": "139La", "quadrupole_coupling_size_MHz": 9.36, "highest_NQR_line_MHz": 1.9}, "Cu1": {"Vzz_1e21_V_per_m2": 3.55, "asymmetry": 0.0, "Vzz_axis": "along c", "isotope": "63Cu", "quadrupole_coupling_size_MHz": 18.9, "highest_NQR_line_MHz": 9.43}, "Cu2": {"Vzz_1e21_V_per_m2": 2.36, "asymmetry": 0.0, "Vzz_axis": "along c", "isotope": "63Cu", "quadrupole_coupling_size_MHz": 12.5, "highest_NQR_line_MHz": 6.26}, "Cu3": {"Vzz_1e21_V_per_m2": 1.87, "asymmetry": 0.0, "Vzz_axis": "along c", "isotope": "63Cu", "quadrupole_coupling_size_MHz": 9.97, "highest_NQR_line_MHz": 4.98}, "Cu4": {"Vzz_1e21_V_per_m2": -1.77, "asymmetry": 0.53, "Vzz_axis": "along c (towards a neighbouring Cu)", "isotope": "63Cu", "quadrupole_coupling_size_MHz": 9.4, "highest_NQR_line_MHz": 4.92}, "Cu5": {"Vzz_1e21_V_per_m2": -3.58, "asymmetry": 0.15, "Vzz_axis": "along c (towards a neighbouring Cu)", "isotope": "63Cu", "quadrupole_coupling_size_MHz": 19.1, "highest_NQR_line_MHz": 9.57}, "Al": {"Vzz_1e21_V_per_m2": -1.14, "asymmetry": 0.0, "isotope": "27Al", "quadrupole_coupling_size_MHz": 4.04, "highest_NQR_line_MHz": 1.21}}}, "structure": {"cell": {"a": 4.141, "c": 10.135}, "sites": [["La", "2g", 0, 0.5, 0.2431], ["Cu", "1a", 0, 0, 0], ["Cu", "1b", 0.5, 0.5, 0], ["Cu", "1c", 0.5, 0.5, 0.5], ["Cu", "2g", 0, 0.5, 0.6329], ["Cu", "2g", 0, 0.5, 0.8747], ["Al", "1d", 0, 0, 0.5]], "relaxed_in": "r²SCAN", "starting_structure": "a calculated one from the Alexandria database"}, "ground_state": {"method": "r²SCAN", "program": "dft", "energy_above_hull_meV_per_atom": 65, "magnetic_order": "none"}, "notes_on_the_results": {"notes": ["By Löwdin's projections, Cu1's d orbitals hold 9.77 electrons, and dxy + dx²−y² − (dxz + dyz)/2 − dz² is +0.01, with z along the axis of Vzz; Cu2's d orbitals hold 9.77 electrons, and dxy + dx²−y² − (dxz + dyz)/2 − dz² is +0.01, with z along the axis of Vzz; Cu5's d orbitals hold 9.76 electrons, and dxy + dx²−y² − (dxz + dyz)/2 − dz² is −0.01, with z along the axis of Vzz. These counts move charge from anions to cations, so they compare only between sites with like neighbours, and to about 0.03 electron. A positive imbalance makes Vzz more positive, but uneven p orbitals, which aren't counted, often outweigh it.", "At La and Al, a coarser mesh of k-points may change the gradient by up to a quarter, or by 0.04 × 10²¹ V/m² where it is small."]}, "run_times": {"this_property": ["r²SCAN single point with electric field gradients, 2 runs (10 atoms): 29 s (1,152 k-points) and 39 s (2,250 k-points) on 16 vCPUs (AMD EPYC).", "r²SCAN single point (10 atoms, 486 k-points): 54 s on 4 vCPUs (AMD EPYC).", "Together these used 22 vCPU-minutes."]}}